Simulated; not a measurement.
{"formula": "FeSiP3O11", "space_group": "R-3c", "property": "surface energy and band edges", "of": {"face": "(0 1 -1 2)", "terminations": ["half a plane of O, with O at 0.68 Å, P at 1.19 Å, half a plane of O at 1.38 Å and O at 1.81 Å beneath it as cut", "half a plane of O, with P at 1.19 Å, half a plane of O at 1.38 Å and O at 1.81 Å beneath it as cut"]}, "method": {"name": "r²SCAN+U (U = 2.5 eV on Fe) on a slab", "program": "dft"}, "notes": ["The cut isn't flat, but goes round some atoms.", "The cut breaks 6.9 Fe–O (1.99 to 2.03 Å) and 1.7 P–O (1.60 Å) bonds per nm², for the two new faces together.", "The slab's two sides differ, so its energy and stress are their means, and any pair of numbers is in the order of the terminations.", "With a U, the d or f electrons at a face may have several states, and no other was sought.", "The slab is bare and stoichiometric. A learned potential (PET-OMat) chose its cut and starting positions, from which r²SCAN+U relaxed it, with its middle held.", "The remaining notes are on the crystal's structure and ground state.", "In our tests on oxides, the gap in r²SCAN with a U missed measured ones by 0.5 eV on average, and was about as often too wide as too narrow.", "r²SCAN+U can choose the wrong magnetic order, or give one to a crystal that really has none."], "caution": "Some of these results are doubtful; see the notes after them.", "structure": {"cell": {"a": 8.326, "c": 39.23}, "sites": [["Fe", "12c", 0, 0, 0.158], ["Si", "12c", 0, 0, 0.0402], ["P", "36f", 0.0005, 0.2945, 0.2133], ["O", "6b", 0, 0, 0], ["O", "18e", 0.2101, 0, 0.25], ["O", "36f", 0.0434, 0.2016, 0.5534], ["O", "36f", 0.0771, 0.2199, 0.8719], ["O", "36f", 0.0898, 0.2256, 0.1887]], "relaxed_in": "r²SCAN+U (U = 2.5 eV on Fe)", "starting_structure": "a measured one from the Crystallography Open Database", "slab": {"atoms": 192, "thickness_A": 20.3, "surface_cell": {"a": 8.33, "b": 13.93, "gamma": 90.0}}}, "values": {"mean_surface_energy_J_per_m2": null, "ionisation_energy_eV": null, "electron_affinity_eV": null}, "ground_state": {"method": "r²SCAN+U", "program": "dft", "energy_above_hull_meV_per_atom": 0, "magnetic_order": "antiferromagnetic"}, "notes_on_the_results": {"notes": ["The slab, or the cell that it's set against, may not have kept the crystal's state of spins and orbitals, since the slab has under a quarter of that cell's gap. So its figures are unreliable, and none is given as a value."], "on_the_method": {"known_error": "None applies, since it gives no value."}}, "run_times": {"this_property": ["The learned potential PET-OMat, first guess at the structure, which DFT may not use (64 atoms): 11 s on 4 vCPUs (AMD EPYC).", "The learned potential PET-OMat, screening and relaxations of candidate slabs, 8 runs: from 9 s (at most 96 atoms) to 26 min (at most 200 atoms, 11 faces) on 16 vCPUs (AMD EPYC), summing to 59 min.", "r²SCAN+U single point, 17 runs (spin-polarised): from 25 s (64 atoms, 24 k-points) to 23 min (192 atoms, 16 k-points, cell with vacuum) on 16 vCPUs (AMD EPYC), summing to 1.9 h.", "r²SCAN+U single point, 2 runs (192 atoms, 28 k-points, spin-polarised, cell with vacuum): 25 to 27 min each on 32 vCPUs (AMD EPYC).", "r²SCAN+U relaxation in a fixed cell, 4 runs (spin-polarised, cell with vacuum): from 4.8 min (128 atoms, 4 k-points, 9 steps) to 38 min (192 atoms, 4 k-points, 17 steps) on 16 vCPUs (AMD EPYC), summing to 64 min.", "r²SCAN+U relaxation in a fixed cell (192 atoms, 9 k-points, spin-polarised, cell with vacuum, 3 steps): 7.3 min on 32 vCPUs (AMD EPYC).", "r²SCAN+U single point with band energies, 2 runs (spin-polarised): 20 s (64 atoms, 16 k-points, bands at 1 k-point) and 14 min (192 atoms, 12 k-points, bands at 14 k-points, cell with vacuum) on 16 vCPUs (AMD EPYC).", "HSE06 single point, 2 runs (spin-polarised): 2.1 min (64 atoms, 16 k-points) and 13 min (128 atoms, 4 k-points, cell with vacuum) on 16 vCPUs (AMD EPYC).", "Together these used 103 vCPU-hours.", "These runs were for 5 cuts of its faces together."]}}